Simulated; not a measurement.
{"fragment": "COOH", "formula": "CHO2", "face": "Mo(111)", "about": "Part of a network of reactions for the thermal atomic layer deposition of Mo on itself. The slab was cut from the crystal at rev-vdW-DF2's lattice (a = 3.149 Å), and is 9.7 Å thick, with its lowest 50% of atoms held. In rev-vdW-DF2 its surface energy is 8% above that of the lowest face that was tried, (110). In rev-vdW-DF2's tests of this slab with Cl, CO and an adatom, a finer k-mesh than the energies' moved an energy of adsorption by up to 0.03 eV (1.5%), a wider cell (where the site was the same) by 0.010 eV (0.6%), and more held layers by 0.06 eV (3.7%), where the percentages are of those energies' mean size.", "method": "Plane-wave PAW DFT. rev-vdW-DF2 made the structures and vibrations, from starts that learned potentials proposed, and r²SCAN+rVV10, optB88-vdW and RPBE are single points on those structures. optB88-vdW is close kin to rev-vdW-DF2, so their agreement shows little, and RPBE has no dispersion, so it binds large fragments too weakly. A star marks what is adsorbed. Each fragment is alone in its cell on a clean face, where a film that grows is crowded and rough. Energies are electronic, with no zero-point energy unless they say so. The slab is Mo84, with its lowest 42 atoms held, in a cell of 1.20 nm² by 27.5 Å, with a dipole correction. Its k-mesh is 2×2 shifted for structures and 3×3 shifted for energies, which are extrapolated from a Gaussian smearing of 0.2 eV. Each energy had a search for lower electronic states. rev-vdW-DF2's also tested for a magnet, and the other methods have spin only where it found one. Free molecules and solids were relaxed in rev-vdW-DF2 too, in cells and meshes of their own, and each method has one cutoff for them and the slab. Atoms count as bonded within 1.22 times the sum of their covalent radii plus 0.1 Å, and hollows of different stacking aren't told apart. Wavenumbers are with the slab held still, so by the reduced mass the stretch of a bond to one of its atoms is too low, by up to about half where that atom is much the lighter.", "search": "The learned potential PET-MAD relaxed 112 starts, which were made by docking it at random sites. It then tried 64 changes to the lowest. Another learned potential relaxed 144 more starts. DFT relaxed 5 of the proposed structures.", "known_errors": ["Against 9 binding energies of H, O and small molecules on Ru, Rh and Ir, derived from measurements, the mean absolute error was 0.33 eV (29% of the mean size) in rev-vdW-DF2, 0.49 (43%) in r²SCAN+rVV10, 0.33 (29%) in optB88-vdW and 0.29 (25%) in RPBE. In rev-vdW-DF2, all of them were too strong. RPBE's error is mostly that of NH₃ and two alkanes, which it binds too weakly or not at all. In rev-vdW-DF2, 7 differences between them of over 0.2 eV (0.61 on average) were 25% off, and 100% had the right sign. So rev-vdW-DF2 missed our pass mark (0.2 eV and 25%, with differences under 50% off and 85% right in sign). Trends between faces are barely tested. No measured case had a halogen, a precursor or a large ligand, or was on Mo or a compound.", "A random 75 early fragments were searched again, about three times as hard and from another seed. In rev-vdW-DF2 that found a state over 0.1 eV lower (3% of a mean formation energy) in 6 of them, by at most 0.8 eV. The larger ones among them had had about 50 to 65 starts on PET-MAD, where later ones have 112."], "first_starts_that_became_something_else_on_PET-MAD": {"CO* + OH*": 9}, "formation_energy_eV": {"reaction": "2 H2O(g) + CH4(g) → COOH* + 3.5 H2(g)", "rev-vdW-DF2": 0.48, "r²SCAN+rVV10": 0.54, "optB88-vdW": 0.39, "RPBE": 1.34, "range": "0.95 eV, 138% of their mean size (0.15 eV without RPBE)", "signs": "agree"}, "in_rev-vdW-DF2": {"bonded": "O to 1 Mo (×2); C to 2 Mo", "bonds_to_the_slab_Å": {"O1–Mo(s)": [2.14], "C2–Mo(s)": [2.12, 2.49], "O3–Mo(s)": [2.32]}, "own_bonds_Å": {"O1–C2": 1.27, "C2–O3": 1.42, "O3–H4": 0.98}, "bader_charge_e": -0.83, "bader_charges_e": {"O1": -1.16, "C2": 0.85, "O3": -1.1, "H4": 0.57}, "work_function_eV": {"clean": 4.27, "with_it": 4.1}, "d_band_centre_of_the_bonded_atoms_when_clean_eV": -0.13, "largest_move_of_a_slab_atom_Å": 0.13, "wavenumbers_cm-1": "90 110 221 263 336 408 530 612 848 1129 1357 3475", "poses_and_their_eV_above_it_on_the_structures_mesh": [["O to 1 Mo (×2); C to 2 Mo", 0.0], ["O to 1 Mo; C to 1 Mo", 0.26], ["O to 2 Mo; C to 2 Mo; O to 1 Mo", 0.29], ["O to 2 Mo; C to 2 Mo", 0.37], ["O to 2 Mo; C to 2 Mo", 0.45]], "structure_Å": "O1 0.00 0.00 1.97; C2 -0.49 -0.99 1.33; O3 -0.33 -2.24 1.99; H4 0.33 -2.16 2.71; Mo(s) 0.61 0.89 0.12; Mo(s) -1.16 -1.06 -0.68; Mo(s) -0.23 -3.55 0.08"}, "run_times": ["a search for a fragment's poses with the learned potential PET-MAD (88 atoms): 762 s on 16 vCPUs (Intel Xeon).", "relaxations with a learned potential, and not DFT (88 atoms): 28 s on one shared H100.", "rev-vdW-DF2 relaxation of a slab, 6 runs (84 to 88 atoms): 71 to 484 s each on 16 vCPUs (AMD EPYC, Intel Xeon).", "rev-vdW-DF2 single point on a slab, with a search for lower electronic states, 2 runs (84 atoms): 73 to 595 s each on 16 vCPUs (AMD EPYC, Intel Xeon).", "r²SCAN+rVV10 single point on a slab, with a search for lower electronic states, 2 runs (84 to 88 atoms): 220 to 772 s each on 16 vCPUs (AMD EPYC, Intel Xeon).", "optB88-vdW single point on a slab, with a search for lower electronic states, 2 runs (84 to 88 atoms): 70 to 256 s each on 16 vCPUs (AMD EPYC, Intel Xeon).", "RPBE single point on a slab, with a search for lower electronic states, 2 runs (84 to 88 atoms): 80 to 151 s each on 16 vCPUs (AMD EPYC, Intel Xeon).", "a run of the DFT code that needed more memory (88 atoms): 1,578 s on 16 vCPUs (Intel Xeon).", "rev-vdW-DF2 single point on a slab, with a search for lower electronic states (88 atoms): 270 s on 32 vCPUs (AMD EPYC).", "rev-vdW-DF2 force constants of an adsorbate by finite differences in the DFT code (88 atoms): 749 s on 16 vCPUs (AMD EPYC)."]}